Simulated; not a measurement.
{"formula": "SrCu4SbP2", "space_group": "P4/mmm", "property": "Mössbauer parameters", "of": {"nucleus": "121Sb"}, "method": {"name": "r²SCAN", "program": "dft", "known_error": "In our tests its isomer shifts missed 16 measured ones by 0.5 mm/s on average, and its quadrupole couplings missed 83 measured ones of various elements, three of them Sb's, by 10% in the median."}, "notes": ["The parameters are for atoms at rest. Velocities are for the γ ray of 37.13 keV. The coupling is eQVzz, for the ground level's tabulated quadrupole moment Q of −543 mb (Stone, IAEA, INDC(NDS)-0833, 2021).", "The isomer shift is against InSb, from the density at the nucleus by a straight line that is fitted to the measured shifts of 16 sites. In our tests that line put InSb itself at +0.47 mm/s, and not at zero. How well it ranks similar crystals hasn't been tested.", "Spin–orbit coupling is left out, which can move the gradients at and beside Sb. In our tests it moved some heavy elements' by next to nothing, and Bi's in Bi₂Se₃ by over half."], "structure": {"cell": {"a": 3.951, "c": 9.122}, "sites": [["Sr", "1a", 0, 0, 0], ["Cu", "4i", 0, 0.5, 0.3014], ["Sb", "1b", 0, 0, 0.5], ["P", "2h", 0.5, 0.5, 0.1751]], "relaxed_in": "r²SCAN", "starting_structure": "a calculated one from the Alexandria database"}, "values": {"sites": {"Sb": {"isomer_shift_mm_per_s": 0.51, "quadrupole_coupling_mm_per_s": 3.26, "Vzz_1e21_V_per_m2": -7.44, "asymmetry": 0, "Vzz_axis": "along c"}}}, "ground_state": {"method": "r²SCAN", "program": "dft", "energy_above_hull_meV_per_atom": 33, "magnetic_order": "none"}, "notes_on_the_results": {"notes": ["By Löwdin's projections, Sb's valence shell holds 1.73 s and 3.90 p electrons, of which the p orbital along the axis of Vzz holds 1.36 electrons, and the two across it 1.27 each on average. These counts move charge from anions to cations, so they compare only between sites with like neighbours, and to about 0.03 electron. In our tests an imbalance of under 0.2 electron followed the gradient poorly. In a few test crystals an s electron was worth about −19 mm/s of shift, and a p electron +1."]}, "run_times": {"this_property": ["r²SCAN single point with electric field gradients (8 atoms, 2,700 k-points): 17 s on 16 vCPUs (AMD EPYC).", "r²SCAN single point with electric field gradients (8 atoms, 1,280 k-points): 23 s on 4 vCPUs (AMD EPYC).", "r²SCAN single point (8 atoms, 600 k-points): 20 s on 4 vCPUs (AMD EPYC).", "Together these used 7.4 vCPU-minutes."]}}